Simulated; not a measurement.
{"series": "XPS lines: interstitial H in a stack of amorphous SiO₂ on amorphous InGaZnO₄, by its depth at interface 1, amorphous InGaZnO₄ under amorphous SiO₂", "what_changes": "its depth. The atom with the hole differs too, as each member says", "about": "These values are gathered from the members' own records, and the series may have further members that aren't given here. A pair of members is compared in the methods that have both. The methods disagree on it if two put it in opposite orders, each by more than any stated margin, and it's otherwise too close to tell if one is within that margin. Signs are counted likewise. A percentage is null where the mean size is within the margin. Agreement between methods doesn't show that they're right.", "quantities": [{"quantity": "the change that the defect makes in an atom's O 1s binding energy, in eV, with the defect in charge +1", "methods_and_checks": ["XPS binding energies by ΔSCF in VASP 6.6.1, with plane waves to 420 eV and PAW potentials, in the screened hybrid HSE06, the meta-GGA r²SCAN and the GGA PBEsol, each self-consistent. A binding energy is the total energy with one core electron taken from one atom, less the ground state's, with the atoms held. The valence electrons relax about the hole. The hole is spherical and has no spin, and the other core electrons are frozen, so there are no multiplets, spin–orbit splittings, satellites or widths. The structures were relaxed beforehand in our DFT code's HSE06. The runs have the one k-point (¼, ¼, ¼). The electron leaves the cell, and the hole's periodic images are removed by this study's own solution of Komsa and Pasquarello's model, with the layers' calculated optical permittivities. That leaves a lone hole at its nearest interface, with the thick layer on each side going on for ever, and with any layer of under 8.5 Å between them as it is. No layer has free carriers. The defect has the lowest form that a search found near its site, from starts that were built by rule or proposed by learned potentials. It's named as it was built, and its bonds show what it became. Only a few of the added and near atoms have a hole. Most near ones were picked for a bond to an added atom or for the largest change of their potential in our DFT code, so they aren't typical. Each charge has the spin that a search for lower electronic states found in our DFT code, and keeps it with the hole. Of the charges that stayed at the defect, those given are up to three that HSE06 has lowest as the Fermi level crosses the upper half of the gap of amorphous InGaZnO₄, with the one at its top, and the neutral one of a bare O vacancy. None under −4 was tried, and those over +4 only for some impurities and added protons. The defect's own images are removed by that model too, with static permittivities, and its cell is lined up with the clean stack at the far atoms. Each binding energy is calculated as a difference from the same line in a gas, and put on an absolute scale by the measured O 1s at 539.9 eV in H₂O (as given in Huang, J. Chem. Theory Comput., 20, 7990, 2024). A shift uses no measured value. The valence edge of amorphous InGaZnO₄ is its bulk's, at the layer's middle in the clean stack, in each functional's own bands, and a crystal's includes spin–orbit coupling. Its distance from this cell's last filled level is our DFT code's, with r²SCAN's for PBEsol. A measurement from the Fermi level is higher by that level's height over the edge. Against measurements, this study's HSE06 values (r²SCAN's at metals) were off on average by 0.32 eV (28.4%) in 55 shifts of atoms at interfaces or defects (with the right sign in 50 of the 51 of 0.3 eV or more), 0.33 eV (12.1%) in 16 shifts between layers (with the right sign in 16 of the 16 of 0.3 eV or more) and 0.42 eV (42% of a typical shift of 1 eV) in 38 lines counted from another element's or from a metal's Fermi level. Our marks are 25% with nine right signs in ten for each of the first two groups, and 0.5 eV for the third. By those, the first misses. Without GeO₂'s values, whose miss led us to change Ge's PAW file, the first group was 0.29 eV (26.6%) off, and the first misses. 49 more measured values have no calculated one. A measured peak's assignment to a bonding is itself often inferred, and some were measured on another shell, as Ga's and Ge's 3d. Of the shifts in the first two groups, O's 12 were 0.50 eV (32.1%) off. As a test of the frozen core, HSE06's shifts between gas molecules were set against all-electron ΔSCF in PySCF: O 1s was, on average over 15 shifts, 0.02 eV (1%) off. Each value is one atom's, in one small model, and atoms of one bonding differ by a few tenths of an eV in a glass. The core is frozen but for the hole."], "members": [{"member": "interstitial H, at interface 1: O107, 1.5 Å from the defect's centre, with bonds to one In and one Si", "note": "With the defect in charge +1, 6 bonds beyond the defect's own atoms have formed or broken, so the changes include a rearrangement of the stack.", "HSE06": 1.31, "r²SCAN": 1.28, "PBEsol": 1.22}, {"member": "interstitial H, at interface 1: O176, bonded to the added H, with bonds to one Ga, one H and one Si", "note": "With the defect in charge +1, 6 bonds beyond the defect's own atoms have formed or broken, so the changes include a rearrangement of the stack.", "HSE06": 1.39, "r²SCAN": 1.38, "PBEsol": 1.27}, {"member": "interstitial H, 1.8 Å into the amorphous SiO₂ from interface 1: O127, bonded to the added H, with bonds to one H, one In and one Si", "note": "With the defect in charge +1, 4 bonds beyond the defect's own atoms have formed or broken, so the changes include a rearrangement of the stack."}, {"member": "interstitial H, 6.0 Å into the amorphous InGaZnO₄ from interface 2: O225, bonded to the added H, with bonds to two Zn, one H and one In", "HSE06": 2.23, "r²SCAN": 2.19, "PBEsol": 1.94}]}]}